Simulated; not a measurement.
{"formula": "Co5Ir", "space_group": "Cmmm", "property": "Bader charges", "method": {"name": "r²SCAN, with Bader's analysis of the density", "program": "our DFT code", "known_error": "In our tests on over 100 crystals, our DFT code's and VASP's mean charges of an element differed by 0.01 e in the median, and by about 0.3 e at most, in perchlorates, where our DFT code's match a calculation with all the electrons."}, "notes": ["Sites are numbered by element in the order of the structure's list, and are given only where an element's atoms differ by 0.05 e or more.", "A Bader charge is not an oxidation state: in a salt it's usually smaller, and in an alloy it also counts how the atoms share the space.", "Our own script averages the atoms' charges, and gives any maximum of the density on a bond between two like atoms of a non-metal or metalloid to those atoms.", "Electrons between the atoms, as in an electride, count as an atom's unless the density has a maximum there.", "The values leave out spin–orbit coupling.", "The remaining notes are on the crystal's structure and ground state.", "r²SCAN puts the magnetic metals Cr, Fe and Co too low in energy beside many of their compounds, so one that has been made can seem unstable, most of all where that element is among its competing phases.", "The magnetic orders were compared without spin–orbit coupling, which is strong on Ir, and can change which is lowest.", "r²SCAN can give a metal moments that are too large, or that the real one lacks, and can choose the wrong order."], "structure": {"cell": {"a": 3.612, "b": 10.766, "c": 3.589}, "sites": [["Co", "2a", 0, 0, 0], ["Co", "4i", 0, 0.3292, 0], ["Co", "4j", 0, 0.1697, 0.5], ["Ir", "2c", 0.5, 0, 0.5]], "relaxed_in": "r²SCAN", "starting_structure": "a calculated one from the Alexandria database"}, "values": {"mean_charges_e": {"Co": 0.17, "Ir": -0.84}, "charges_of_unlike_sites_e": {"Co1": 0.29, "Co2": 0.14, "Co3": 0.14}, "mean_basin_volumes_Å3": {"Co": 10.6, "Ir": 16.9}}, "ground_state": {"method": "r²SCAN", "program": "our DFT code", "energy_above_hull_meV_per_atom": 19, "magnetic_order": "ferromagnetic"}, "run_times": {"this_property": ["Our DFT code, r²SCAN single point with Bader charges (6 atoms, 1,344 k-points, spin-polarised): 1.8 min on 4 vCPUs (AMD EPYC)."]}}